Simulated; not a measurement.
{"formula": "Ta3Nb4Sn", "space_group": "P4/mmm", "property": "orbital make-up of the electronic states", "method": {"name": "r²SCAN, with Löwdin's projections of the states", "program": "our DFT code", "known_error": "In our tests on 61 crystals, our DFT code and VASP agreed within 0.05 eV on a centre and 1 point on a share nine times in ten, but another choice of orbitals often changes a share by 10 to 60% of itself, and typically moves a centre by 0.1 eV, or by 0.3 for an early metal's d and 0.7 for a metal's p."}, "notes": ["Our DFT code projects the states on free atoms' orbitals, made orthogonal by Löwdin's method, and our own script averages over energy, so counts and shares are approximate.", "A shell's centre is the mean energy of the middle 80% of its filled states, over all its element's atoms, and its marks are the means around their 10% and 90% points. Its count includes its share of the bonds, so a formally empty shell has one too.", "Energies are from the Fermi level, and states are counted down to −17 eV. A shell may have gaps between its marks, so its centre is a mean and needn't be a level. Weight in a distant band can pull a mark far out, and the centre too.", "Densities of states are of both spins, and are converged to about 5%, except beside narrow peaks and in dips. Those at the Fermi level are averaged over about 0.1 eV, so beside a steep edge they take in its tail.", "The rest of the states lies in shells that aren't named, such as most elements' outer s, or in no orbital, as between the atoms. Most metals' empty p shells aren't projected on, so their neighbours' counts and shares take in part of that weight.", "These states are calculated without spin–orbit coupling, which would split Sn 5p and Ta 5d."], "structure": {"cell": {"a": 4.722, "c": 6.62}, "sites": [["Ta", "1a", 0, 0, 0], ["Ta", "1b", 0, 0, 0.5], ["Ta", "1c", 0.5, 0.5, 0], ["Nb", "4i", 0, 0.5, 0.239], ["Sn", "1d", 0.5, 0.5, 0.5]], "relaxed_in": "r²SCAN", "starting_structure": "a calculated one from the Alexandria database"}, "values": {"filled_shells": {"Ta 5d": {"electrons_per_atom": 4.0, "centre_eV": -1.69, "lower_mark_eV": -3.6, "upper_mark_eV": -0.4}, "Nb 4d": {"electrons_per_atom": 4.3, "centre_eV": -1.83, "lower_mark_eV": -3.9, "upper_mark_eV": -0.4}, "Sn 5s": {"electrons_per_atom": 1.2, "centre_eV": -8.42, "lower_mark_eV": -9.1, "upper_mark_eV": -4.9}, "Sn 5p": {"electrons_per_atom": 2.9, "centre_eV": -3.34, "lower_mark_eV": -5.1, "upper_mark_eV": -0.9}}, "states_at_the_fermi_level_per_eV_per_atom": 0.93, "mean_states_per_eV_per_atom_in_ranges_from_the_fermi_level": {"−1.5 to 0 eV": 1.32, "−0.3 to 0 eV": 1.12, "0 to 0.3 eV": 0.8, "0 to 1.5 eV": 0.68}, "shares_at_the_fermi_level_percent": {"Nb 4d": 49, "Ta 5d": 32, "Sn 5p": 3, "Sn 5s": 1, "the rest": 14}, "states_at_the_fermi_level_per_eV_per_atom_of_its_element": {"Ta 5d": 0.8, "Nb 4d": 0.92, "Sn 5s": 0.074, "Sn 5p": 0.26}}, "ground_state": {"method": "r²SCAN", "program": "our DFT code", "energy_above_hull_meV_per_atom": 93, "magnetic_order": "none"}, "notes_on_the_results": {"notes": ["Within 1.5 eV of the Fermi level the density of states, per eV and atom and averaged over about 0.1 eV, is highest (1.67) at −1.30 eV. It stays above half of that from −1.93 to +0.13 eV, which reaches beyond those 1.5 eV. Within 1.5 eV of the Fermi level it is lowest (0.43) at the upper end of that range."]}, "run_times": {"this_property": ["Our DFT code, r²SCAN single point with density of states (8 atoms, 384 k-points, 1,960-point k-mesh for the density of states): 15 s on 16 vCPUs (AMD EPYC)."]}}